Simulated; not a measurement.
{"formula": "Pb5(PO4)3Br", "space_group": "P6_3/m", "property": "refractive index and optical absorption", "method": {"name": "r²SCAN with spin–orbit coupling, by independent particles, with the shift that would give HSE06's gap without the coupling, and without excitons, local fields or phonons", "program": "dft", "known_error": "In our tests it missed 15 measured gaps of compounds of Tl, Pb or Bi by 0.4 eV on average, mostly too low, and eight refractive indices were 4% too high."}, "notes": ["Each transition is smeared by 0.1 eV, which limits how well an onset is placed.", "In our tests on five halides of Tl or Pb, HSE06's gap with the coupling was 0.4 to 1.0 eV narrower than the measured one.", "The remaining notes are on the crystal's structure and ground state.", "The gap in r²SCAN is typically 20 to 30% too narrow, by our tests.", "With spin–orbit coupling a gap in r²SCAN is usually too narrow, so it needn't be nearer the real one than the gap without."], "caution": "The crystal's structure or ground state is in some doubt; see the notes after the results.", "structure": {"cell": {"a": 10.145, "c": 7.323}, "sites": [["Pb", "4f", "1/3", "2/3", 0.0063], ["Pb", "6h", 0.265, 0.0129, 0.25], ["P", "6h", 0.4139, 0.3765, 0.25], ["O", "6h", 0.1345, 0.6465, 0.25], ["O", "6h", 0.5335, 0.1261, 0.25], ["O", "12i", 0.0919, 0.3643, 0.5798], ["Br", "2b", 0, 0, 0]], "relaxed_in": "r²SCAN", "starting_structure": "a calculated one from the Materials Cloud three-dimensional crystals database, as copied in the data set Massive Atomic Diversity"}, "values": {"refractive_index_at_long_wavelengths": 2.07, "electronic_permittivity": 4.28, "refractive_index_at_589_nm": 2.13, "refractive_index_at_589_nm_by_polarisation": {"across c": 2.13, "along c": 2.14}, "birefringence_at_long_wavelengths": 0.009, "birefringence_at_589_nm": 0.011, "abbe_number": 24, "onset_of_direct_absorption_at_1_per_μm_eV": 4.39, "onset_above_band_gap_eV": 0.38, "onset_of_direct_absorption_at_10_per_μm_eV": 4.73, "direct_absorption_at_589_nm_per_μm": 0, "efficiency_of_an_ideal_solar_cell_0.5_μm_thick_by_direct_absorption_percent": 0.0}, "ground_state": {"method": "r²SCAN", "program": "dft", "energy_above_hull_meV_per_atom": 0, "magnetic_order": "none"}, "notes_on_the_results": {"notes": ["Every transition is moved up by 0.74 eV, which without the coupling would make the least direct gap 4.70 eV, as in HSE06. The coupling narrows r²SCAN's least direct gap by 0.43 eV, to 3.53 eV, which the shift makes 4.28 eV. It narrows r²SCAN's band gap by 0.42 eV, and the same change turns the 4.43 eV in HSE06 into 4.01 eV.", "The polarisations' onsets lie close together: their spread, from where one reaches 1 per μm to where all do, is 0.05 eV.", "Up to 11 eV, the mean ε₂, smoothed by 0.1 eV, has peaks of 4.8 at 5.2 eV and 5.4 at 7.3 eV.", "Without the coupling, by the same functional and shift, absorption would reach 1 per μm at 4.83 eV, which is 0.40 eV above its band gap of 4.43 eV; the spread between polarisations would be 0.25 eV; the index at 589 nm would be 2.08; the Abbe number would be 29.1; a film's efficiency would be 0.0%.", "The remaining notes are on the crystal's structure and ground state.", "The ground state's band edges weren't searched for again with spin–orbit coupling, so its gap with that may be too wide."]}, "run_times": {"this_property": ["r²SCAN single point (42 atoms, 36 k-points): 31 s on 4 vCPUs (AMD EPYC).", "r²SCAN single point (42 atoms, 80 k-points): 13 s on 16 vCPUs (AMD EPYC).", "HSE06 single point with band energies (42 atoms, 12 k-points, bands at 6 k-points): 56 s on 16 vCPUs (AMD EPYC).", "r²SCAN+SOC single point with band energies (42 atoms, 36 k-points, with a search for the band edges over many further k-points): 44 s on 16 vCPUs (AMD EPYC).", "r²SCAN+SOC single point with independent-particle optics (42 atoms, 36 k-points, 972-point k-mesh for the optics, 598 bands): 19 min on 16 vCPUs (AMD EPYC).", "r²SCAN single point with independent-particle optics (42 atoms, 36 k-points, 972-point k-mesh for the optics, 299 bands): 2.5 min on 16 vCPUs (AMD EPYC).", "r²SCAN single point with independent-particle optics (42 atoms, 36 k-points, 299 bands, k·p interpolation between the k-points): 3.2 min on 4 vCPUs (AMD EPYC).", "Together these used 6.4 vCPU-hours."]}}